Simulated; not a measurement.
{"series": "Loss of an alkene from X in GaX, in the gas", "what_changes": "the ligand X", "about": "These values are gathered from the members' own records, and the series may have further members that aren't given here. A pair of members is compared in the methods that have both. The methods disagree on it if two put it in opposite orders, each by more than any stated margin, and it's otherwise too close to tell if one is within that margin. Signs are counted likewise. A percentage is null where the mean size is within the margin. Agreement between methods doesn't show that they're right.", "quantities": [{"quantity": "the reaction's enthalpy at 298 K, in kJ/mol", "methods_and_checks": ["Single points, in Gaussian bases, on PBE0-D3(BJ) structures, with shared vibrational and spin–orbit terms. CCSD(T) is in a triple-zeta basis, with MP2's correction to quadruple zeta. A member may never have been made. The check that follows covers only the members that are marked as within it. On 16 measured enthalpies of reductive elimination (of H2, CH4, SiH4 or a halogen, mostly from groups 13 and 14), ωB97M-V is off by a mean of 11 kJ/mol (3.7%), and passes the marks that were set beforehand."], "members": [{"member": "Ga(NEtMe) (X = NEtMe, ethylmethylamido)", "ωB97M-V": 80.8, "PBE0-D3(BJ)": 96.8, "r²SCAN-D4": 89.5, "ωB97M(2)": 84.3, "CCSD(T)": 79.2}, {"member": "Ga(NEt2) (X = NEt2, diethylamido)", "ωB97M-V": 77.9, "PBE0-D3(BJ)": 93.6, "r²SCAN-D4": 86.4, "ωB97M(2)": 80.6, "CCSD(T)": 75.5}, {"member": "Ga(OEt) (X = OEt, ethoxo)", "ωB97M-V": 50.7, "PBE0-D3(BJ)": 66.2, "r²SCAN-D4": 61.0, "ωB97M(2)": 52.8, "CCSD(T)": 46.7}, {"member": "Ga(OiPr) (X = OiPr, isopropoxo)", "ωB97M-V": 55.6, "PBE0-D3(BJ)": 67.1, "r²SCAN-D4": 63.6, "ωB97M(2)": 58.8, "CCSD(T)": 54.1}, {"member": "Ga(OtBu) (X = OtBu, tert-butoxo)", "ωB97M-V": 57.7, "PBE0-D3(BJ)": 65.0, "r²SCAN-D4": 63.5, "ωB97M(2)": 61.9, "CCSD(T)": 58.4}], "agreement": {"margin": 4.0, "all methods": {"on_each_member's_sign": {"agree": 5, "disagree": 0}, "on_each_pair's_order": {"agree": 6, "disagree": 0, "too_close_to_tell": 4}}, "PBE0-D3(BJ) against ωB97M-V": {"on_each_member's_sign": {"agree": 5, "disagree": 0}, "on_each_pair's_order": {"agree": 6, "disagree": 0, "too_close_to_tell": 4}, "mean_difference": 13.2, "mean_absolute_difference_as_percent_of_the_mean_size": 20.5, "mean_absolute_difference_in_changes_between_members_as_percent_of_their_mean_size": 26.2}, "r²SCAN-D4 against ωB97M-V": {"on_each_member's_sign": {"agree": 5, "disagree": 0}, "on_each_pair's_order": {"agree": 6, "disagree": 0, "too_close_to_tell": 4}, "mean_difference": 8.26, "mean_absolute_difference_as_percent_of_the_mean_size": 12.8, "mean_absolute_difference_in_changes_between_members_as_percent_of_their_mean_size": 11.8}, "ωB97M(2) against ωB97M-V": {"on_each_member's_sign": {"agree": 5, "disagree": 0}, "on_each_pair's_order": {"agree": 8, "disagree": 0, "too_close_to_tell": 2}, "mean_difference": 3.14, "mean_absolute_difference_as_percent_of_the_mean_size": 4.9, "mean_absolute_difference_in_changes_between_members_as_percent_of_their_mean_size": 6.1}, "CCSD(T) against ωB97M-V": {"on_each_member's_sign": {"agree": 5, "disagree": 0}, "on_each_pair's_order": {"agree": 8, "disagree": 0, "too_close_to_tell": 2}, "mean_difference": -1.76, "mean_absolute_difference_as_percent_of_the_mean_size": 3.2, "mean_absolute_difference_in_changes_between_members_as_percent_of_their_mean_size": 12.5}}}, {"quantity": "the saddle point's enthalpy over the separate reactants at 298 K, in kJ/mol", "methods_and_checks": ["Single points, in Gaussian bases, on PBE0-D3(BJ) structures, with shared vibrational and spin–orbit terms. CCSD(T) is in a triple-zeta basis, with MP2's correction to quadruple zeta. A member may never have been made. The check that follows covers only the members that are marked as within it. A check on 9 measured activation energies (of β-hydride elimination from alkyls of B, Al and Ga, and of the decay of SiH4, Si2H6 and GeH4) missed its marks, as only 5 gave a saddle in PBE0. With ωB97M-V added for such saddles, 9 of the same cases give one, and ωB97M-V is off by a mean of 10 kJ/mol (6.3%), and most on Si2H6, whose saddle lies under its products. Its changes between like molecules are 83% off, and too few are clear for a verdict."], "members": [{"member": "Ga(NEt2) (X = NEt2, diethylamido)", "ωB97M-V": 277.5, "PBE0-D3(BJ)": 266.7, "r²SCAN-D4": 264.1, "ωB97M(2)": 279.1, "CCSD(T)": 275.5}, {"member": "Ga(OEt) (X = OEt, ethoxo)", "ωB97M-V": 265.7, "PBE0-D3(BJ)": 262.3, "r²SCAN-D4": 251.4, "ωB97M(2)": 265.9, "CCSD(T)": 268.1}, {"member": "Ga(OiPr) (X = OiPr, isopropoxo)", "ωB97M-V": 262.2, "PBE0-D3(BJ)": 256.6, "r²SCAN-D4": 242.2, "ωB97M(2)": 260.8, "CCSD(T)": 265.4}, {"member": "Ga(OtBu) (X = OtBu, tert-butoxo)", "ωB97M-V": 256.1, "PBE0-D3(BJ)": 248.0, "r²SCAN-D4": 231.9, "ωB97M(2)": 254.3, "CCSD(T)": 260.8}], "agreement": {"margin": 4.0, "all methods": {"on_each_member's_sign": {"agree": 4, "disagree": 0}, "on_each_pair's_order": {"agree": 5, "disagree": 0, "too_close_to_tell": 1}}, "PBE0-D3(BJ) against ωB97M-V": {"on_each_member's_sign": {"agree": 4, "disagree": 0}, "on_each_pair's_order": {"agree": 5, "disagree": 0, "too_close_to_tell": 1}, "mean_difference": -6.97, "mean_absolute_difference_as_percent_of_the_mean_size": 2.6, "mean_absolute_difference_in_changes_between_members_as_percent_of_their_mean_size": 36.5}, "r²SCAN-D4 against ωB97M-V": {"on_each_member's_sign": {"agree": 4, "disagree": 0}, "on_each_pair's_order": {"agree": 5, "disagree": 0, "too_close_to_tell": 1}, "mean_difference": -18.0, "mean_absolute_difference_as_percent_of_the_mean_size": 6.8, "mean_absolute_difference_in_changes_between_members_as_percent_of_their_mean_size": 56.3}, "ωB97M(2) against ωB97M-V": {"on_each_member's_sign": {"agree": 4, "disagree": 0}, "on_each_pair's_order": {"agree": 5, "disagree": 0, "too_close_to_tell": 1}, "mean_difference": -0.35, "mean_absolute_difference_as_percent_of_the_mean_size": 0.5, "mean_absolute_difference_in_changes_between_members_as_percent_of_their_mean_size": 17.4}, "CCSD(T) against ωB97M-V": {"on_each_member's_sign": {"agree": 4, "disagree": 0}, "on_each_pair's_order": {"agree": 5, "disagree": 0, "too_close_to_tell": 1}, "mean_difference": 2.08, "mean_absolute_difference_as_percent_of_the_mean_size": 1.2, "mean_absolute_difference_in_changes_between_members_as_percent_of_their_mean_size": 30.9}}}]}